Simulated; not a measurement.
{"formula": "Ce3Tl", "space_group": "Pm-3m", "property": "electric field gradients and quadrupole couplings", "method": {"name": "r²SCAN", "program": "dft", "known_error": "In our tests on 74 crystals, none a known magnet or with a U, 83 quadrupole couplings lay typically 10% from the measured ones, but small ones can be far off, and in four salts with nearly degenerate d orbitals Fe's Mössbauer splittings were mostly 1.6 to 3 times too large."}, "notes": ["The gradients are for atoms at rest. Vzz is the tensor's principal value of largest size, in 10²¹ V/m², and η its asymmetry.", "Nothing at Ce counts as a value, since the f shell may be partly filled, and this calculation can't be relied on for which of its orbitals are filled.", "Vzz at other sites: Tl 0 by symmetry.", "Spin–orbit coupling is left out, which can move the gradients at and beside Ce and Tl. In our tests it moved some heavy elements' by next to nothing, and Bi's in Bi₂Se₃ by over half.", "The gradients are those of the magnetic state, whose order, uneven filling of the orbitals or slight distortion can give a site a gradient or an asymmetry that the structure's symmetry forbids.", "The remaining notes are on the crystal's structure and ground state.", "r²SCAN leaves the 4f electron of trivalent Ce at the Fermi level, which can make an insulator a metal. A partly filled 4f shell has several states in r²SCAN, and a calculation can end in one that is up to 0.1 eV per atom above the lowest.", "r²SCAN can give a metal moments that are too large, or that the real one lacks, and can choose the wrong order."], "caution": "Some of these results are doubtful; see the notes after them.", "structure": {"cell": {"a": 4.906}, "sites": [["Ce", "3c", 0, 0.5, 0.5], ["Tl", "1a", 0, 0, 0]], "relaxed_in": "r²SCAN", "starting_structure": "a measured one from the Crystallography Open Database"}, "values": {"sites": null}, "ground_state": {"method": "r²SCAN", "program": "dft", "energy_above_hull_meV_per_atom": 0, "magnetic_order": "ferromagnetic", "kind_of_order_is_decided_in_this_method": false}, "notes_on_the_results": {"notes": ["At Ce, Vzz = +13.6 along ⟨100⟩ and η = 0.", "At another element's site that isn't called unsure, a coarser mesh of k-points may change the gradient by up to a quarter, or by 0.04 × 10²¹ V/m² where it is small.", "The remaining notes are on the crystal's structure and ground state.", "Its volume ends 6% smaller than in the measured structure from which it began, which is beyond the usual error.", "The magnetic order is undecided, since the states that were compared may fill their orbitals differently."]}, "run_times": {"this_property": ["r²SCAN single point with electric field gradients (4 atoms, 8,788 k-points, spin-polarised): 56 s on 16 vCPUs (AMD EPYC).", "r²SCAN single point with electric field gradients (4 atoms, 3,456 k-points, spin-polarised): 84 s on 4 vCPUs (AMD EPYC).", "Together these used 21 vCPU-minutes."]}}